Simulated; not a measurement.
{"step": "Ni(CO)2* → Ni(CO)* + CO*", "face": "NiAl(100)", "about": "Part of a network of reactions for the thermal atomic layer deposition of NiAl on itself. The slab was cut from the crystal at rev-vdW-DF2's lattice (a = 2.881 Å), and is 8.6 Å thick, with its lowest 57% of atoms held and Al outermost. In rev-vdW-DF2 its surface energy is 26% above that of the lowest face that was tried, (110), at chemical potentials midway between those of the film's equilibria with its two neighbouring solids. In rev-vdW-DF2's tests of this slab with Cl, CO and an adatom, a finer k-mesh than the energies' moved an energy of adsorption by up to 0.02 eV (1.4%), a wider cell (where the site was the same) by 0.007 eV (0.4%), and more held layers by 0.03 eV (1.9%), where the percentages are of those energies' mean size.", "method": "Plane-wave PAW DFT in our DFT code. rev-vdW-DF2 made the structures and vibrations, from starts that learned potentials proposed, and r²SCAN+rVV10, optB88-vdW and RPBE are single points on those structures. optB88-vdW is close kin to rev-vdW-DF2, so their agreement shows little, and RPBE has no dispersion, so it binds large fragments too weakly. A star marks what is adsorbed. Each fragment is alone in its cell on a clean face, where a film that grows is crowded and rough. Energies are electronic, with no zero-point energy unless they say so. The slab is Al48Ni36, with its lowest 48 atoms held, in a cell of 1.00 nm² by 25 Å, with a dipole correction. Its k-mesh is 2×2 shifted for structures and 3×3 shifted for energies, which are extrapolated from a Gaussian smearing of 0.2 eV. Each energy had a search for lower electronic states. rev-vdW-DF2's also tested for a magnet, and the other methods have spin only where it found one. Wavenumbers are with the slab held still, so by the reduced mass the stretch of a bond to one of its atoms is too low, by up to about half where that atom is much the lighter. Reactants and products are each at their lowest found, and apart, from runs that aren't among those timed here. Atoms count as bonded within 1.22 times the sum of their covalent radii plus 0.1 Å, and hollows of different stacking aren't told apart.", "search": "The learned potential PET-MAD began 18 scans and 40 guesses with the bonds half made, and refined the lowest, which it also tried at 24 other places. Another learned potential climbed from 32 copies of the lowest tops. DFT tried 3 of the lowest paths, and a lower one may exist. Moves between sites and conformers are taken to be faster than the step. One calculator jumped between all these structures, which is the likely cause of any warning on its trajectory's energy.", "known_errors": ["Against 15 barriers of small molecules on Ru, Rh, Ir and NiAl, derived from measurements (three are those of functionals that match molecular beams, one of them RPBE), the mean absolute error was 0.41 eV (46% of the mean size) in rev-vdW-DF2, 0.50 (55%) in r²SCAN+rVV10, 0.35 (39%) in optB88-vdW and 0.16 (18%) in RPBE. On average rev-vdW-DF2 put the 7 from the gas 0.56 eV (77%) too low, the 5 splittings on the surface 0.29 eV (31%) too low and the 3 recombinations 0.28 eV (22%) too high. In rev-vdW-DF2, 29 differences between them of over 0.2 eV (0.87 on average) were 58% off, and 86% had the right sign. So rev-vdW-DF2 missed our pass mark (0.2 eV and 25%, with differences under 50% off and 85% right in sign). RPBE met it. Trends between faces are barely tested. No measured case had a halogen, a precursor or a large ligand, or was on Mo or a silicide.", "In all 26 whole reactions that were checked against tabulated enthalpies (of metal halides, carbonyls and RuO₄), all four methods put the way from the gaseous precursor to the film too far uphill, by a mean 1.6 to 1.9 eV a molecule (47% to 57% of the mean size). Their spread doesn't show this error, and how it's shared among the steps is unknown.", "A random 162 steps were searched again on PET-MAD alone, about three times as hard and from another seed. In rev-vdW-DF2 its top was over 0.1 eV lower (about 14% of a typical barrier) in 24, and that much higher in 11. Only 10 of the lower ones were converged saddles that lead to the products, and those were at most 0.5 eV lower.", "As a test of the program alone, VASP made r²SCAN+rVV10 single points on the same structures for 1099 steps of smaller fragments without spin. Its barriers differed from our DFT code's by a mean 0.004 eV (0.6% of their mean size), and by at most 0.03."], "outcome": "The top is a saddle that was converged on DFT's forces, with a negative curvature along its mode. DFT relaxations from its two sides gave the structures before and after it. Those could stop at 0.05 eV/Å, so either may be a shelf and no true minimum.", "top_above_the_reactants_eV": {"rev-vdW-DF2": 0.73, "r²SCAN+rVV10": 0.92, "optB88-vdW": 0.66, "RPBE": 0.73, "range": "0.26 eV, 34% of their mean size (0.26 eV without RPBE)"}, "reaction_energy_eV": {"rev-vdW-DF2": -0.27, "r²SCAN+rVV10": -0.2, "optB88-vdW": -0.36, "RPBE": 0.09, "range": "0.45 eV, 196% of their mean size (0.16 eV without RPBE)", "signs": "differ, but only by RPBE's"}, "rates": {"about": "By transition-state theory, at kT/h over the highest in free energy of the top and the two sides, with no tunnelling, diffusion or count of equivalent paths. Where two fragments meet, a constant is per site, and is to be multiplied by both coverages. The adsorbate's atoms vibrate harmonically on a rigid slab, with imaginary modes and those under 50 cm⁻¹ raised to that, which understates the entropy of what is loosely bound.", "°C": [200, 300, 400], "forward": {"rev-vdW-DF2_zero_point_change_to_the_top_eV": -0.04, "rev-vdW-DF2_prefactor_over_the_top_at_300_°C_per_s": "5.1e+12", "log10_rate_constant_per_s": {"rev-vdW-DF2": [5.2, 6.6, 7.5], "r²SCAN+rVV10": [3.3, 4.9, 6.1], "optB88-vdW": [6.0, 7.2, 8.0], "RPBE": [5.2, 6.6, 7.5], "range": [2.7, 2.3, 1.9], "range_without_RPBE": [2.7, 2.3, 1.9]}}, "backward": {"rev-vdW-DF2_zero_point_change_to_the_top_eV": -0.01, "rev-vdW-DF2_prefactor_over_the_top_at_300_°C_per_s": "6.9e+13", "log10_rate_constant_per_s": {"rev-vdW-DF2": [3.2, 5.1, 6.5], "r²SCAN+rVV10": [1.9, 4.0, 5.6], "optB88-vdW": [2.9, 4.9, 6.3], "RPBE": [7.0, 8.3, 9.2], "range": [5.1, 4.3, 3.6], "range_without_RPBE": [1.3, 1.1, 0.9]}}}, "in_rev-vdW-DF2": {"apart": {"Ni(CO)2*": "Ni to 4 Al and 1 Ni", "Ni(CO)*": "Ni to 4 Al and 1 Ni", "CO*": "C to 4 Al and 1 Ni; O to 2 Al"}, "along_the_path": {"before": {"eV_against_the_top_on_the_structures_mesh": -0.74, "parting_Ni1–C4_Å": 1.77, "bonded": "Ni to 4 Al and 1 Ni"}, "top": {"eV_against_the_top_on_the_structures_mesh": 0.0, "parting_Ni1–C4_Å": 2.69, "bonded": "Ni to 4 Al and 1 Ni; C to 1 Al"}, "after": {"eV_against_the_top_on_the_structures_mesh": -0.17, "parting_Ni1–C4_Å": 3.49, "bonded": "Ni to 4 Al and 1 Ni; C to 2 Al"}}, "at_the_top": {"bonds_to_the_slab_Å": {"Ni1–Al(s)": [2.34, 2.36, 2.37, 2.44], "Ni1–Ni(s)": [2.59], "C4–Al(s)": [2.02]}, "own_bonds_Å": {"Ni1–C2": 1.75, "C2–O3": 1.16, "C4–O5": 1.17}, "bader_charge_e": -2.25, "bader_charges_e": {"Ni1": -1.39, "C2": 0.88, "O3": -1.1, "C4": 0.44, "O5": -1.08}, "work_function_eV": {"clean": 4.22, "with_it": 4.87}, "d_band_centre_of_the_bonded_atoms_when_clean_eV": -1.98, "largest_move_of_a_slab_atom_Å": 0.11, "wavenumbers_cm-1": "104i 26 44 60 149 167 193 246 284 324 368 389 517 1871 1993", "structure_Å": "Ni1 0.00 0.00 1.21; C2 -0.14 0.65 2.83; O3 -0.25 1.10 3.89; C4 1.13 -2.35 1.87; O5 1.31 -2.49 3.01; Ni(s) -0.01 -0.06 -1.38; Al(s) -0.44 1.96 0.02; Al(s) 2.04 0.34 0.07; Al(s) -2.04 -0.45 0.10; Al(s) 0.41 -2.08 0.01"}}, "run_times": ["a search for a fragment's poses with the learned potential PET-MAD (89 atoms): 705 s on 16 vCPUs (AMD EPYC).", "a search for a step's saddles with the learned potential PET-MAD (89 atoms): 1,492 s on 16 vCPUs (AMD EPYC).", "rev-vdW-DF2 search for a saddle and its ends in our DFT code, with the learned potential PET-MAD choosing the steps, 2 runs (89 atoms): 477 to 784 s each on 16 vCPUs (AMD EPYC).", "rev-vdW-DF2 relaxation of a slab in our DFT code (84 atoms): 53 s on 16 vCPUs (Intel Xeon).", "rev-vdW-DF2 single point on a slab in our DFT code, with a search for lower electronic states, 3 runs (84 to 89 atoms): 25 to 516 s each on 16 vCPUs (AMD EPYC, Intel Xeon).", "r²SCAN+rVV10 single point on a slab in our DFT code, with a search for lower electronic states, 2 runs (84 to 89 atoms): 118 to 214 s each on 16 vCPUs (AMD EPYC, Intel Xeon).", "optB88-vdW single point on a slab in our DFT code, with a search for lower electronic states, 2 runs (84 to 89 atoms): 37 to 133 s each on 16 vCPUs (AMD EPYC, Intel Xeon).", "RPBE single point on a slab in our DFT code, with a search for lower electronic states, 2 runs (84 to 89 atoms): 44 to 58 s each on 16 vCPUs (AMD EPYC, Intel Xeon).", "searches for saddles and their ends with a learned potential, and not DFT (89 atoms): 27 s on one shared H100.", "rev-vdW-DF2 force constants of an adsorbate by finite differences in our DFT code (89 atoms): 469 s on 16 vCPUs (Intel Xeon)."]}